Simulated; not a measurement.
{"formula": "K2CoCr4O14·2H2O", "space_group": "P-1", "property": "magnetic ground state among collinear orders", "method": {"name": "r²SCAN+U (U = 2.3 eV on Co and 1 eV on Cr)", "program": "dft", "known_error": "On oxides and halides with a U in our tests, it told rightly whether a magnet has a net moment or is an antiferromagnet in 158 of 184, missed measured ordered moments by 0.3 μB on average, and gave an order to 10 of 11 that really have none. Its competing phases and elements may have used one too. Put on one zero, their energies agreed within 0.13 meV per atom in nine of ten, but about one magnetic run in fifty ended in another state."}, "notes": ["The moments are spins alone, and a site's is that within a sphere whose radius is about 0.4 of its atom's shortest bond.", "In our tests on oxides, the gap in r²SCAN with a U missed measured ones by 0.5 eV on average, and was about as often too wide as too narrow."], "caution": "Some of these results are doubtful; see the notes after them.", "structure": {"cell": {"a": 6.751, "b": 7.704, "c": 7.839, "alpha": 88.67, "beta": 81.05, "gamma": 64.08}, "sites": [["K", "2i", 0.2943, 0.2578, 0.3275], ["Co", "1a", 0, 0, 0], ["Cr", "2i", 0.2562, 0.7979, 0.3381], ["Cr", "2i", 0.276, 0.4984, 0.8388], ["O", "2i", 0.0313, 0.7888, 0.4269], ["O", "2i", 0.164, 0.7176, 0.9213], ["O", "2i", 0.1526, 0.4768, 0.6887], ["O", "2i", 0.2055, 0.9499, 0.1833], ["O", "2i", 0.2446, 0.0474, 0.8318], ["O", "2i", 0.2775, 0.3456, 0.9834], ["O", "2i", 0.3707, 0.8599, 0.4734], ["O", "2i", 0.4434, 0.5622, 0.252], ["H", "2i", 0.1867, 0.096, 0.7252], ["H", "2i", 0.2606, 0.1537, 0.8856]], "relaxed_in": "r²SCAN+U (U = 2.3 eV on Co and 1 eV on Cr)", "starting_structure": "a calculated one from the Materials Project"}, "values": {"magnetic_order": "ferromagnetic", "kind_of_order_is_decided_in_this_method": false, "net_moment_μB_per_formula_unit": 3.0, "magnetisation_T": 0.097, "site_moments_μB": {"Co": 2.6}}, "ground_state": {"method": "r²SCAN+U", "program": "dft", "energy_above_hull_meV_per_atom": 2}, "notes_on_the_results": {"notes": ["The lowest orders that were compared lie within 1 meV per magnetic atom of each other, so in this method the crystal would order only below about 10 K, if at all, unless other pairs of spins couple more strongly.", "The magnetic order is undecided, since the lowest states are too close to rank with confidence. One of them has opposed spins and no net moment, and the values are for another.", "This is the lowest state found from nine collinear starts. With the full k-points, and relaxed only where that promised a gain, the best other state, in which the share of Co–Co pairs that are opposed is all at 6.75 Å, all at 7.70 Å and none at 7.84 Å, lies within 0.1 meV per Co of it.", "The electrons with a U may settle in several states, and this is the lowest that a search found in this cell."]}}